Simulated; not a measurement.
{"formula": "Cs3La2NpSe6", "space_group": "C2/m", "property": "magnetic ground state among collinear orders", "method": {"name": "r²SCAN+rVV10", "program": "dft", "known_error": "On compounds of Ce, Yb and the actinides in our tests, it told rightly whether a magnet has a net moment or is an antiferromagnet in 29 of 41, and gave moments to 30 of 43 that have no magnetic order."}, "notes": ["The moments are spins alone, and a site's is that within a sphere whose radius is about 0.4 of its atom's shortest bond.", "The values with spin–orbit coupling rest on a further run, with no atom moved and the spins started along c. All the others leave it out. A small change in an actinide's spin doesn't show that the coupling matters little.", "A partly filled 5f shell has several states in r²SCAN, and a calculation can end in one that is up to 0.1 eV per atom above the lowest, with another gap and another ranking of the magnetic orders.", "The moments on neptunium are the spins alone, without the orbital moment, which opposes the spin and is usually as large or larger. The real moments on neptunium, and their order, may be quite different, or they may vanish.", "r²SCAN puts the filled 5f levels of neptunium too high and the empty ones too low, so the real gap may be much wider than r²SCAN's.", "With spin–orbit coupling a gap in r²SCAN+rVV10 is usually too narrow, so it needn't be nearer the real one than the gap without.", "The nearest spins form triangles, whose three spins can't all be opposed. So a non-collinear order, which this search leaves out, may be lower."], "caution": "Some of these results are doubtful; see the notes after them.", "structure": {"cell": {"a": 7.653, "b": 13.255, "c": 8.703, "beta": 107.02}, "sites": [["Cs", "2a", 0, 0, 0], ["Cs", "4g", 0, 0.3319, 0], ["La", "4h", 0, 0.1664, 0.5], ["Np", "2d", 0, 0.5, 0.5], ["Se", "4i", 0.2362, 0, 0.6928], ["Se", "8j", 0.2281, 0.3361, 0.692]], "relaxed_in": "r²SCAN+rVV10", "starting_structure": "a calculated one from the Alexandria database"}, "values": {"magnetic_order": "antiferromagnetic", "kind_of_order_is_decided_in_this_method": true, "net_moment_μB_per_formula_unit": 0.0, "site_moments_μB": {"Np": [3.75, -3.75]}, "with_spin_orbit": {"sizes_of_spin_moments_μB": {"Np": 3.61}}, "without_it_on_the_same_k_points": {"sizes_of_spin_moments_μB": {"Np": 3.75}}, "list_of_orders": [{"order": "the ground state's order (spins opposed in half of the Np–Np pairs at 7.65 Å and all at 8.70 Å)", "energy_meV_per_magnetic_atom": -3.0}, {"order": "spins opposed in none of the Np–Np pairs at 7.65 Å and all at 8.70 Å", "energy_meV_per_magnetic_atom": -1.4}, {"order": "spins opposed in all of the Np–Np pairs at 7.65 Å and all at 8.70 Å", "energy_meV_per_magnetic_atom": -0.8}, {"order": "spins opposed in half of the Np–Np pairs at 7.65 Å and none at 8.70 Å", "energy_meV_per_magnetic_atom": -0.5}, {"order": "parallel spins", "energy_meV_per_magnetic_atom": 0}]}, "ground_state": {"method": "r²SCAN+rVV10", "program": "dft", "energy_above_hull_meV_per_atom": 1}, "notes_on_the_results": {"notes": ["By their coarse meshes of k-points, the list's energies can be several meV off.", "Spins are opposed in 2/3 of the Np–Np pairs at 7.65 Å and in all at 8.70 Å. The spins form alternating (1 1 −1) layers, 5.9 Å apart. With its spins parallel, the net moment is 4.00 μB per formula unit, which counts the spin outside the spheres too.", "This is the lowest state found from six collinear starts. The list's distances and energies, per Np, are from rougher runs with fewer k-points, on the structure relaxed from parallel spins. With the two compared states relaxed and with the full k-points, this state lies 2.0 meV per Np below parallel spins. The list leaves out further states, from 0.0 up.", "The ground state's band edges weren't searched for again with spin–orbit coupling, so its gap with that may be too wide."]}}